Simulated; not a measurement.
{"formula": "Pb3Se2Cl2", "space_group": "C2/m", "property": "relaxed structure and formation energy", "method": {"name": "r²SCAN+rVV10", "program": "dft"}, "notes": ["A learned potential took the relaxation's first steps, and DFT finished it. No distortion of lower symmetry was looked for, except any that an order of spins or orbitals brings, so the crystal may be unstable against one.", "The values with spin–orbit coupling rest on a further run, with no atom moved. All the others leave it out. In our tests on four compounds of Pb, formation energies lay 0.12 eV per atom below measured enthalpies on average without the coupling, and 0.03 below with it.", "The hull is built from a list of measured and predicted phases of these elements, in the same method. Most of those were relaxed by a learned potential and then loosely by DFT, which in a few left the potential's cell as it was.", "Without spin–orbit coupling, which lowers free atoms of Tl, Pb, Bi and Po, the cohesive energy is too high.", "A label such as Pb1 counts that element's sites, in the structure's order.", "The formation energy is relative to fcc Pb, trigonal Se and Cl₂ molecules.", "Without spin–orbit coupling, the gap in r²SCAN+rVV10 of a compound of Pb, Bi or Po can be far wider than the real one, as it is in PbTe and Bi₂Te₃.", "With spin–orbit coupling a gap in r²SCAN+rVV10 is usually too narrow, so it needn't be nearer the real one than the gap without."], "caution": "Some of these results are doubtful; see the notes after them.", "structure": {"cell": {"a": 14.287, "b": 4.344, "c": 6.885, "beta": 93.61}, "sites": [["Pb", "2a", 0, 0, 0], ["Pb", "4i", 0.2624, 0, 0.7446], ["Se", "4i", 0.3627, 0, 0.1171], ["Cl", "4i", 0.1064, 0, 0.3697]], "relaxed_in": "r²SCAN+rVV10", "before_relaxation": {"source": "a calculated one from the Alexandria database", "space_group": "C2/m", "cell": {"a": 14.509, "b": 4.374, "c": 7.876, "beta": 105}, "sites": [["Pb", "2a", 0, 0, 0], ["Pb", "4i", 0.2355, 0, 0.7649], ["Se", "4i", 0.3754, 0, 0.107], ["Cl", "4i", 0.1426, 0, 0.3401]]}}, "values": {"formation_energy_eV_per_atom": -0.939, "energy_above_hull_meV_per_atom": 71, "cohesive_energy_eV_per_atom": 3.42, "band_gap_eV": 1.52, "gap_is_direct": true, "least_direct_gap_eV": 1.52, "density_g_per_cm3": 6.62, "volume_Å3_per_atom": 30.46, "magnetic_order": "none", "formation_energy_with_spin_orbit_eV_per_atom": -0.839, "band_gap_with_spin_orbit_eV": 1.04, "least_direct_gap_with_spin_orbit_eV": 1.05, "dimensions_of_bonding": 3, "is_polar": false, "nearest_neighbours_Å": {"Pb–Se": 2.86, "Pb–Cl": 2.88}, "neighbours": {"Pb1": "2 Cl at 2.88 Å and 4 Se at 3.07 Å [PbCl₂Se₄ octahedron, angles 85 to 95°]", "Pb2": "3 Se (1 at 2.86 and 2 at 3.00 Å) and 3 Cl (2 at 3.01 and 1 at 3.30 Å) [PbSe₃Cl₃ octahedron, uneven bonds, angles 82 to 101°]", "Se": "5 Pb (1 at 2.86, 2 at 3.00 and 2 at 3.07 Å)", "Cl": "4 Pb (1 at 2.88, 2 at 3.01 and 1 at 3.30 Å)"}, "lowest_mixture_of_other_formulas": [{"formula": "PbSe", "space_group": "Fm-3m", "share_of_atoms": 0.571, "formation_energy_eV_per_atom": -0.669, "structure_is_from": "the Materials Project"}, {"formula": "PbCl2", "space_group": "Pnma", "share_of_atoms": 0.429, "formation_energy_eV_per_atom": -1.464, "structure_is_from": "the Materials Project"}], "energy_above_that_mixture_meV_per_atom": 71}, "notes_on_the_results": {"notes": ["The crystal's relaxation moved far from the starting structure.", "Through its 4 Se and 2 Cl, Pb1 shares edges with 8 Pb, and corners with 6 Pb (Pb–Se/Cl–Pb 169 to 176°). Through its 3 Se and 3 Cl, Pb2 shares edges with 9 Pb, and corners with 3 Pb (Pb–Se/Cl–Pb 169 to 176°).", "Another structure of this formula, one from Alexandria in space group C2/m too, lies 1 meV per atom above the crystal, which counts as a tie, and its volume is about 6% larger.", "No moments survive from a start with parallel spins.", "The band gap is direct, at a point near k = (0.97, 0, 0.18). Here k is in the reciprocal axes of the conventional cell."], "on_the_method": {"known_error": "On compounds with a large volume per atom in our tests, it missed measured formation enthalpies by 0.06 eV per atom and volumes by 1.7% on average. Its competing phases and elements may have used any of our builds. Put on one zero, their energies agreed within 0.13 meV per atom in nine of ten, but about one magnetic run in fifty ended in another state."}}, "run_times": {"relaxation_and_ground_state": ["The learned potential PET-MAD, first guess at the structure, which DFT may not use (7 atoms): 17 s on 4 vCPUs (Intel Xeon).", "r²SCAN+rVV10 single point, 2 runs (7 atoms): 7 s (30 k-points) and 8 s (36 k-points, spin-polarised) on 4 vCPUs (Intel Xeon 6975P-C).", "r²SCAN+rVV10 relaxation, 3 runs (7 atoms): from 21 s (48 k-points, 8 steps) to 54 s (200 k-points, 7 steps) on 4 vCPUs (Intel Xeon), summing to 1.8 min.", "r²SCAN+rVV10 single point with band energies (7 atoms, 48 k-points, bands at 91 k-points): 7 s on 16 vCPUs (AMD EPYC).", "r²SCAN+rVV10 single point with band energies, 3 runs (7 atoms, 48 k-points): from 7 s (bands at 22 k-points) to 11 s (bands at 44 k-points) on 4 vCPUs, summing to 28 s.", "r²SCAN+rVV10+SOC single point with band energies (7 atoms, 30 k-points, bands at 12 k-points): 15 s on 4 vCPUs (Intel Xeon 6975P-C).", "r²SCAN+rVV10+SOC single point with band energies (7 atoms, 30 k-points, with a search for the band edges over many further k-points): 10 s on 16 vCPUs (Intel Xeon).", "Together these used 17 vCPU-minutes."]}}